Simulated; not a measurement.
{"formula": "Mg3Mn2O8", "space_group": "Cmce", "property": "dielectric response", "method": {"name": "r²SCAN+U (U = 1.7 eV on Mn) finite displacements for the vibrations and the Born charges, by forces and Berry phases, and HSE06 perturbation theory for the electronic permittivity, at 0 K, in its magnetic order", "program": "dft", "known_error": "In our tests of this method on magnetic insulators in which HSE06 gave a value, most of them with a U, the electronic permittivity was typically 5% from the measured one (12 crystals, whose mean errors reached 10%), and the static one typically 7% (15, many measured at room temperature, whose mean errors reached 21%)."}, "notes": ["Perturbation theory here doesn't take r²SCAN with spin, so the electronic permittivity is HSE06's, on the same structure.", "The indices and the reflectance, at normal incidence, hold well below the gap and above the vibrations, and the polarisability is by Clausius and Mossotti's relation. A single permittivity is a mean over directions, and the single index and the reflectance follow from the mean electronic permittivity. The principal indices are listed lowest first, and the birefringence is their spread.", "Tensors have x along a and y in the plane of a and b, and a Born tensor is that of the atom at its site's listed position, with a row for each direction of the field. An element's sites are numbered in the structure's order.", "The listed frequencies are harmonic, at Γ and transverse, with each degenerate set given once. Stability away from Γ wasn't calculated.", "The remaining notes are on the crystal's structure and ground state.", "In our tests on oxides, the gap in r²SCAN with a U missed measured ones by 0.5 eV on average, and was about as often too wide as too narrow.", "r²SCAN+U can choose the wrong magnetic order, or give one to a crystal that really has none."], "caution": "Some of these results are doubtful; see the notes after them.", "structure": {"cell": {"a": 6.03, "b": 11.301, "c": 8.221}, "sites": [["Mg", "4a", 0, 0, 0], ["Mg", "8e", 0.25, 0.1367, 0.25], ["Mn", "8f", 0, 0.12, 0.6202], ["O", "8f", 0, 0.0039, 0.2472], ["O", "8f", 0, 0.2467, 0.7281], ["O", "16g", 0.2278, 0.1187, 0.5029]], "relaxed_in": "r²SCAN+U (U = 1.7 eV on Mn)", "starting_structure": "a guess, made by putting other elements into another crystal's structure, and relaxing or resizing it with learned potentials"}, "values": {"static_permittivity": 10.4, "electronic_permittivity": 3.81, "ionic_permittivity": 6.6, "refractive_index": 1.95, "principal_refractive_indices": [1.94, 1.945, 1.974], "birefringence": 0.034, "reflectance_below_the_gap": 0.104, "electronic_polarisability_Å3_per_formula_unit": 16.2, "static_permittivity_tensor": [[10.5, 0, 0], [0, 11.1, 0], [0, 0, 9.67]], "electronic_permittivity_tensor": [[3.76, 0, 0], [0, 3.9, 0], [0, 0, 3.78]], "born_charges_e": [{"site": "Mg1", "mean": 2.65, "tensor": [[3.45, 0, 0], [0, 1.94, -0.59], [0, -0.77, 2.56]]}, {"site": "Mg2", "mean": 2.54, "tensor": [[2.04, 0, -0.83], [0, 3.02, 0], [0.04, 0, 2.57]]}, {"site": "Mn", "mean": 3.3, "tensor": [[3.36, 0, 0], [0, 3.25, 0.33], [0, -0.03, 3.29]]}, {"site": "O1", "mean": -2.02, "tensor": [[-1.38, 0, 0], [0, -2.54, 0.93], [0, 1.1, -2.15]]}, {"site": "O2", "mean": -1.8, "tensor": [[-1.21, 0, 0], [0, -2.73, -0.81], [0, -1.05, -1.45]]}, {"site": "O3", "mean": -1.67, "tensor": [[-2.27, 0.08, 0.99], [0.23, -0.98, -0.11], [0.82, -0.09, -1.77]]}], "infrared_active_frequencies_cm-1": [160, 176, 182, 198, 199, 247, 250, 262, 276, 278, 295, 326, 327, 328, 351, 359, 379, 394, 406, 407, 434, 474, 488, 497, 660, 670, 789, 811, 827, 833, 868], "permittivity_that_each_adds": [0.0, 0.06, 0.0, 0.21, 0.03, 0.38, 0.02, 0.03, 0.2, 1.25, 0.9, 0.02, 0.14, 0.04, 0.91, 0.2, 0.63, 0.06, 0.15, 0.0, 0.0, 0.2, 0.0, 0.01, 0.3, 0.31, 0.3, 0.13, 0.0, 0.06, 0.05], "other_optical_frequencies_cm-1": [133, 151, 158, 159, 178, 200, 200, 206, 209, 213, 227, 238, 265, 282, 288, 290, 294, 310, 328, 334, 337, 356, 370, 378, 386, 391, 416, 433, 433, 444, 445, 461, 472, 496, 498, 656, 706, 769, 778, 789, 797, 827, 844, 845], "highest_polar_longitudinal_frequency_cm-1": 916}, "ground_state": {"method": "r²SCAN+U", "program": "dft", "energy_above_hull_meV_per_atom": 205, "magnetic_order": "antiferromagnetic"}, "notes_on_the_results": {"notes": ["Of the 6.60 that the ions add to the mean permittivity, 1.25 comes from the vibration at 278 cm⁻¹ (kinetic energy 50% O and 49% Mg), 0.91 from that at 351 cm⁻¹ (74% Mg and 20% O) and 0.90 from that at 295 cm⁻¹ (67% Mg and 30% O). The lowest vibration that adds 0.1 or more is at 198 cm⁻¹ (40% Mn, 32% O and 28% Mg), and adds 0.21. The polar vibrations' mean frequency, weighted by what each adds and taken over inverse squares, is 325 cm⁻¹.", "The lowest optical vibration's kinetic energy is 40% Mn, 33% O and 27% Mg, and the highest one's 76% O and 23% Mn.", "Where the gap without exact exchange is narrow or closed, as it is here, HSE06's electronic permittivity can be far off.", "The structure's symmetry forbids piezoelectricity.", "For comparison, the crystal was relaxed again and calculated wholly in PBEsol, with a U of 3.9 eV on Mn. Its volume there is 0.4% larger. Its gap on the k-mesh is then 1.04 eV. That gives a mean electronic permittivity of 4.72 and a static one of 12.0, with the lowest vibration at 123 cm⁻¹. That relaxation, and any run in PBEsol with phonons or Berry phases, count in this record's times, but not in its values."]}, "run_times": {"this_property": ["r²SCAN+U finite-difference Γ-point phonons with their ground state (52 atoms, 54 k-points, spin-polarised): 38 min on 16 vCPUs (Intel Xeon).", "r²SCAN+U single point with Berry-phase polarisation, 24 runs (52 atoms, 120 k-points, spin-polarised): 56 s to 8.0 min each on 16 vCPUs (Intel Xeon), summing to 2.0 h.", "HSE06 single point (52 atoms, 18 k-points, spin-polarised): 26 min on 16 vCPUs (Intel Xeon).", "HSE06 DFPT permittivity and Born charges with their ground state (52 atoms, 18 k-points, further k-points of its own for the field's response, spin-polarised): 24 min on 32 vCPUs (Intel Xeon).", "PBEsol+U single point, 2 runs (52 atoms, 16 k-points, spin-polarised): 28 to 37 s each on 4 vCPUs (Intel Xeon).", "PBEsol+U single point (52 atoms, 72 k-points, spin-polarised): 22 s on 16 vCPUs (AMD EPYC).", "PBEsol+U search for the lowest filling of the orbitals (52 atoms, 8 k-points, spin-polarised, light settings): 49 s on 4 vCPUs (Intel Xeon).", "PBEsol+U relaxation (52 atoms, 16 k-points, spin-polarised, 5 steps): 17 s on 16 vCPUs (AMD EPYC).", "PBEsol+U single point with band energies, 2 runs (52 atoms, 72 k-points, spin-polarised): 33 s (bands at 4 k-points) and 37 s (bands at 42 k-points) on 16 vCPUs.", "PBEsol+U DFPT Γ-point phonons, permittivity and Born charges with their ground state (52 atoms, 54 k-points, further k-points of its own for the field's response, spin-polarised): 16 min on 16 vCPUs (Intel Xeon).", "Together these used 66 vCPU-hours."]}}